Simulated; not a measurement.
{"formula": "La5Mo4O16", "space_group": "P1", "property": "infrared spectrum", "method": {"name": "r²SCAN+U (U = 2.7 eV on Mo), from the harmonic vibrations at Γ and the Born charges, with those charges from Berry phases, and with the electronic permittivity in PBEsol+U (U = 4.38 eV on Mo)", "program": "dft", "known_error": "In our tests of r²SCAN on 200 measured infrared and Raman lines of 41 crystals, half of the frequencies were within 1.6% and nine in ten within 7%, soft ones worst, but no intensity was compared with a measurement; none of those tests was on a magnet."}, "notes": ["By symmetry, the optical modes are 72A, seen in both Raman and infrared spectra.", "Only a few kinds of bond are examined in naming a mode's motion, so it may also stretch others.", "The lines are at their harmonic, transverse frequencies. Stability away from Γ wasn't calculated. Intensities are areas, averaged over directions and for a mole of the formula as it's written. A relative one has the largest as 100. Only the main shares of the kinetic energy are given.", "The remaining notes are on the crystal's structure and ground state.", "A U works against bonds between atoms of Mo or W, and favours moments in their place. There are such bonds in this crystal, whose energy above the hull may therefore be much too high, unless the competing phases have them too.", "The gap in r²SCAN+U may be too narrow, but a U on Mo or W can also open a gap in a crystal that is really a metal.", "r²SCAN+U can choose the wrong magnetic order, or give one to a crystal that really has none.", "With a U, an order of the d orbitals can distort a crystal far more than it really does."], "caution": "Some of these results are doubtful; see the notes after them.", "structure": {"cell": {"a": 5.651, "b": 5.66, "c": 10.48, "alpha": 93.53, "beta": 93.95, "gamma": 90.07}, "sites": [["La", "1a", 0, 0, 0], ["La", "1a", 0.0288, 0.5081, 0.724], ["La", "1a", 0.4713, 0.9701, 0.3087], ["La", "1a", 0.5137, 0.0232, 0.7135], ["La", "1a", 0.9593, 0.4819, 0.2972], ["Mo", "1a", 0.4331, 0.4351, 0.1132], ["Mo", "1a", 0.4952, 0.4946, 0.5087], ["Mo", "1a", 0.5557, 0.5557, 0.9021], ["Mo", "1a", 0.9942, 0.9929, 0.5083], ["O", "1a", 0.0701, 0.0762, 0.6816], ["O", "1a", 0.1837, 0.2827, 0.4627], ["O", "1a", 0.2096, 0.2101, 0.1811], ["O", "1a", 0.2219, 0.6846, 0.1478], ["O", "1a", 0.2907, 0.7744, 0.8675], ["O", "1a", 0.2978, 0.8085, 0.5057], ["O", "1a", 0.3038, 0.3085, 0.9426], ["O", "1a", 0.4511, 0.4511, 0.7038], ["O", "1a", 0.5411, 0.5436, 0.3144], ["O", "1a", 0.6822, 0.223, 0.1494], ["O", "1a", 0.6841, 0.6795, 0.07], ["O", "1a", 0.6902, 0.1784, 0.5094], ["O", "1a", 0.7736, 0.2905, 0.8684], ["O", "1a", 0.779, 0.7825, 0.8324], ["O", "1a", 0.8106, 0.7021, 0.5502], ["O", "1a", 0.9199, 0.9158, 0.3329]], "relaxed_in": "r²SCAN+U (U = 2.7 eV on Mo)", "starting_structure": "a calculated one from the Materials Project"}, "values": {"infrared_active_lines": 72, "strongest_line_cm-1": 574, "its_intensity_km_per_mol": 1667, "total_intensity_km_per_mol": 28318, "highest_polar_longitudinal_frequency_cm-1": 755, "lines": [{"frequency_cm-1": 65, "symmetry": "A", "relative_intensity": 3, "raman_active": true, "kinetic_energy": "La 75%"}, {"frequency_cm-1": 75, "symmetry": "A", "relative_intensity": 1, "raman_active": true, "kinetic_energy": "La 79%"}, {"frequency_cm-1": 78, "symmetry": "A", "relative_intensity": 4, "raman_active": true, "kinetic_energy": "La 87%"}, {"frequency_cm-1": 84, "symmetry": "A", "relative_intensity": 18, "raman_active": true, "kinetic_energy": "La 56%, Mo 23%, O 21%"}, {"frequency_cm-1": 89, "symmetry": "A", "relative_intensity": 0, "raman_active": true, "kinetic_energy": "La 77%"}, {"frequency_cm-1": 93, "symmetry": "A", "relative_intensity": 0, "raman_active": true, "kinetic_energy": "La 70%, O 19%"}, {"frequency_cm-1": 103, "symmetry": "A", "relative_intensity": 0, "raman_active": true, "kinetic_energy": "La 72%, Mo 17%"}, {"frequency_cm-1": 105, "symmetry": "A", "relative_intensity": 13, "raman_active": true, "kinetic_energy": "La 82%"}, {"frequency_cm-1": 114, "symmetry": "A", "relative_intensity": 12, "raman_active": true, "kinetic_energy": "La 67%, O 19%"}, {"frequency_cm-1": 117, "symmetry": "A", "relative_intensity": 6, "raman_active": true, "kinetic_energy": "La 64%, Mo 21%"}, {"frequency_cm-1": 124, "symmetry": "A", "relative_intensity": 3, "raman_active": true, "kinetic_energy": "La 71%, O 16%"}, {"frequency_cm-1": 129, "symmetry": "A", "relative_intensity": 20, "raman_active": true, "kinetic_energy": "La 56%, Mo 27%, O 17%"}, {"frequency_cm-1": 135, "symmetry": "A", "relative_intensity": 10, "raman_active": true, "kinetic_energy": "La 75%, Mo 15%"}, {"frequency_cm-1": 143, "symmetry": "A", "relative_intensity": 5, "raman_active": true, "kinetic_energy": "O 56%, La 37%"}, {"frequency_cm-1": 148, "symmetry": "A", "relative_intensity": 42, "raman_active": true, "kinetic_energy": "La 40%, Mo 36%, O 25%"}, {"frequency_cm-1": 153, "symmetry": "A", "relative_intensity": 8, "raman_active": true, "kinetic_energy": "La 54%, O 38%"}, {"frequency_cm-1": 158, "symmetry": "A", "relative_intensity": 42, "raman_active": true, "kinetic_energy": "La 43%, O 41%, Mo 16%"}, {"frequency_cm-1": 166, "symmetry": "A", "relative_intensity": 1, "raman_active": true, "kinetic_energy": "O 68%, Mo 26%"}, {"frequency_cm-1": 169, "symmetry": "A", "relative_intensity": 6, "raman_active": true, "kinetic_energy": "O 46%, Mo 42%"}, {"frequency_cm-1": 180, "symmetry": "A", "relative_intensity": 7, "raman_active": true, "kinetic_energy": "O 63%, La 31%"}, {"frequency_cm-1": 191, "symmetry": "A", "relative_intensity": 43, "raman_active": true, "kinetic_energy": "La 54%, O 28%, Mo 18%"}, {"frequency_cm-1": 198, "symmetry": "A", "relative_intensity": 1, "raman_active": true, "kinetic_energy": "Mo 41%, O 36%, La 23%"}, {"frequency_cm-1": 213, "symmetry": "A", "relative_intensity": 5, "raman_active": true, "kinetic_energy": "Mo 57%, O 35%"}, {"frequency_cm-1": 215, "symmetry": "A", "relative_intensity": 15, "raman_active": true, "kinetic_energy": "O 42%, Mo 35%, La 23%"}, {"frequency_cm-1": 221, "symmetry": "A", "relative_intensity": 28, "raman_active": true, "kinetic_energy": "O 61%, Mo 33%"}, {"frequency_cm-1": 233, "symmetry": "A", "relative_intensity": 49, "raman_active": true, "kinetic_energy": "O 70%, Mo 22%"}, {"frequency_cm-1": 243, "symmetry": "A", "relative_intensity": 50, "raman_active": true, "kinetic_energy": "O 79%, Mo 15%"}, {"frequency_cm-1": 250, "symmetry": "A", "relative_intensity": 8, "raman_active": true, "kinetic_energy": "O 79%, Mo 17%"}, {"frequency_cm-1": 255, "symmetry": "A", "relative_intensity": 8, "raman_active": true, "kinetic_energy": "O 70%, Mo 25%"}, {"frequency_cm-1": 269, "symmetry": "A", "relative_intensity": 3, "raman_active": true, "kinetic_energy": "O 60%, Mo 38%"}, {"frequency_cm-1": 275, "symmetry": "A", "relative_intensity": 12, "raman_active": true, "kinetic_energy": "O 55%, Mo 41%"}, {"frequency_cm-1": 277, "symmetry": "A", "relative_intensity": 75, "raman_active": true, "kinetic_energy": "O 68%, Mo 31%"}, {"frequency_cm-1": 282, "symmetry": "A", "relative_intensity": 32, "raman_active": true, "kinetic_energy": "O 64%, Mo 31%"}, {"frequency_cm-1": 293, "symmetry": "A", "relative_intensity": 9, "raman_active": true, "kinetic_energy": "O 85%"}, {"frequency_cm-1": 299, "symmetry": "A", "relative_intensity": 40, "raman_active": true, "kinetic_energy": "Mo 69%, O 28%"}, {"frequency_cm-1": 316, "symmetry": "A", "relative_intensity": 57, "raman_active": true, "kinetic_energy": "O 85%"}, {"frequency_cm-1": 317, "symmetry": "A", "relative_intensity": 43, "raman_active": true, "kinetic_energy": "O 84%"}, {"frequency_cm-1": 320, "symmetry": "A", "relative_intensity": 32, "raman_active": true, "kinetic_energy": "O 71%, Mo 26%"}, {"frequency_cm-1": 323, "symmetry": "A", "relative_intensity": 7, "raman_active": true, "kinetic_energy": "O 83%"}, {"frequency_cm-1": 329, "symmetry": "A", "relative_intensity": 2, "raman_active": true, "kinetic_energy": "O 81%, Mo 17%"}, {"frequency_cm-1": 339, "symmetry": "A", "relative_intensity": 75, "raman_active": true, "kinetic_energy": "O 89%"}, {"frequency_cm-1": 345, "symmetry": "A", "relative_intensity": 29, "raman_active": true, "kinetic_energy": "O 88%"}, {"frequency_cm-1": 349, "symmetry": "A", "relative_intensity": 11, "raman_active": true, "kinetic_energy": "O 90%"}, {"frequency_cm-1": 357, "symmetry": "A", "relative_intensity": 34, "raman_active": true, "kinetic_energy": "O 85%"}, {"frequency_cm-1": 362, "symmetry": "A", "relative_intensity": 5, "raman_active": true, "kinetic_energy": "O 90%"}, {"frequency_cm-1": 376, "symmetry": "A", "relative_intensity": 48, "raman_active": true, "kinetic_energy": "O 85%"}, {"frequency_cm-1": 382, "symmetry": "A", "relative_intensity": 11, "raman_active": true, "kinetic_energy": "O 93%"}, {"frequency_cm-1": 412, "symmetry": "A", "relative_intensity": 22, "raman_active": true, "kinetic_energy": "O 93%"}, {"frequency_cm-1": 417, "symmetry": "A", "relative_intensity": 5, "raman_active": true, "kinetic_energy": "O 96%"}, {"frequency_cm-1": 420, "symmetry": "A", "relative_intensity": 24, "raman_active": true, "kinetic_energy": "O 94%"}, {"frequency_cm-1": 431, "symmetry": "A", "relative_intensity": 13, "raman_active": true, "kinetic_energy": "O 95%"}, {"frequency_cm-1": 448, "symmetry": "A", "relative_intensity": 7, "raman_active": true, "kinetic_energy": "O 93%"}, {"frequency_cm-1": 453, "symmetry": "A", "relative_intensity": 2, "raman_active": true, "kinetic_energy": "O 89%"}, {"frequency_cm-1": 469, "symmetry": "A", "relative_intensity": 13, "raman_active": true, "kinetic_energy": "O 99%"}, {"frequency_cm-1": 484, "symmetry": "A", "relative_intensity": 40, "raman_active": true, "kinetic_energy": "O 96%", "motion": "stretches Mo–O"}, {"frequency_cm-1": 486, "symmetry": "A", "relative_intensity": 4, "raman_active": true, "kinetic_energy": "O 99%"}, {"frequency_cm-1": 491, "symmetry": "A", "relative_intensity": 87, "raman_active": true, "kinetic_energy": "O 95%", "motion": "stretches Mo–O"}, {"frequency_cm-1": 510, "symmetry": "A", "relative_intensity": 5, "raman_active": true, "kinetic_energy": "O 97%"}, {"frequency_cm-1": 522, "symmetry": "A", "relative_intensity": 45, "raman_active": true, "kinetic_energy": "O 88%", "motion": "stretches Mo–O"}, {"frequency_cm-1": 524, "symmetry": "A", "relative_intensity": 23, "raman_active": true, "kinetic_energy": "O 91%", "motion": "stretches Mo–O"}, {"frequency_cm-1": 531, "symmetry": "A", "relative_intensity": 6, "raman_active": true, "kinetic_energy": "O 93%", "motion": "stretches Mo–O"}, {"frequency_cm-1": 554, "symmetry": "A", "relative_intensity": 38, "raman_active": true, "kinetic_energy": "O 96%", "motion": "stretches Mo–O"}, {"frequency_cm-1": 554, "symmetry": "A", "relative_intensity": 65, "raman_active": true, "kinetic_energy": "O 96%", "motion": "stretches Mo–O"}, {"frequency_cm-1": 574, "symmetry": "A", "relative_intensity": 100, "raman_active": true, "kinetic_energy": "O 90%", "motion": "stretches Mo–O"}, {"frequency_cm-1": 584, "symmetry": "A", "relative_intensity": 86, "raman_active": true, "kinetic_energy": "O 84%, Mo 15%", "motion": "stretches Mo–O"}, {"frequency_cm-1": 597, "symmetry": "A", "relative_intensity": 82, "raman_active": true, "kinetic_energy": "O 91%", "motion": "stretches Mo–O"}, {"frequency_cm-1": 602, "symmetry": "A", "relative_intensity": 5, "raman_active": true, "kinetic_energy": "O 98%", "motion": "stretches Mo–O"}, {"frequency_cm-1": 624, "symmetry": "A", "relative_intensity": 85, "raman_active": true, "kinetic_energy": "O 85%", "motion": "stretches Mo–O"}, {"frequency_cm-1": 669, "symmetry": "A", "relative_intensity": 0, "raman_active": true, "kinetic_energy": "O 98%", "motion": "stretches Mo–O"}, {"frequency_cm-1": 691, "symmetry": "A", "relative_intensity": 7, "raman_active": true, "kinetic_energy": "O 87%", "motion": "stretches Mo–O"}, {"frequency_cm-1": 733, "symmetry": "A", "relative_intensity": 0, "raman_active": true, "kinetic_energy": "O 97%", "motion": "stretches Mo–O"}, {"frequency_cm-1": 755, "symmetry": "A", "relative_intensity": 0, "raman_active": true, "kinetic_energy": "O 100%", "motion": "stretches Mo–O"}]}, "ground_state": {"method": "r²SCAN+U", "program": "dft", "energy_above_hull_meV_per_atom": 19, "magnetic_order": "ferrimagnetic"}, "notes_on_the_results": {"notes": ["Those differ slightly, which adds to the error of any difference between the runs, and can by itself fail a check.", "HSE06 gave no electronic permittivity. The response to a field didn't converge with the k-points of our usual mesh, and no finer one was run. So PBEsol stood in for HSE06, with a U of 4.38 eV on Mo. In our tests PBEsol+U's value was 8 to 34% above HSE06's in seven magnets, and 81% in one with a narrow gap, so it doesn't compare well with another crystal's in HSE06.", "The second strongest line, at 491 cm⁻¹, is 87% as strong as the strongest, so a small error could make them change places.", "The Born charges, as means over directions and each element's atoms, are 4.50 for La, 4.77 for Mo and −2.60 for O. A line's dipole needn't follow from the mean Born charges, since their principal values run from 3.11 to 5.71 for La, from 2.82 to 7.10 for Mo and from −4.48 to −1.08 for O.", "The remaining notes are on the crystal's structure and ground state.", "The crystal's relaxation began in space group P-1 with 25 atoms in the primitive cell, and didn't keep that symmetry."]}, "run_times": {"this_property": ["r²SCAN+U finite-difference Γ-point phonons with their ground state (25 atoms, 50 k-points, spin-polarised): 54 min on 16 vCPUs (AMD EPYC).", "r²SCAN+U single point with Berry-phase polarisation, 151 runs (25 atoms, 75 k-points, spin-polarised): 34 to 65 s each on 16 vCPUs (AMD EPYC), summing to 2.1 h.", "HSE06 single point (25 atoms, 16 k-points, spin-polarised): 9.2 min on 16 vCPUs (AMD EPYC).", "HSE06 DFPT permittivity and Born charges with their ground state (25 atoms, 16 k-points, spin-polarised): 40 min on 32 vCPUs (AMD EPYC).", "PBEsol+U single point, 4 runs (spin-polarised): from 18 s (50 atoms, 16 k-points) to 1.8 min (50 atoms, 60 k-points) on 16 vCPUs (AMD EPYC), summing to 3.5 min.", "PBEsol+U search for the lowest filling of the orbitals (50 atoms, 8 k-points, spin-polarised, light settings): 6.5 min on 16 vCPUs (AMD EPYC).", "PBEsol+U single point with band energies, 2 runs (25 atoms, 120 k-points, spin-polarised): 71 s (bands at 53 k-points) and 94 s (bands at 107 k-points) on 16 vCPUs (AMD EPYC).", "PBEsol+U DFPT permittivity and Born charges with their ground state (25 atoms, 16 k-points, spin-polarised): 3.8 min on 16 vCPUs (AMD EPYC).", "PBEsol+U DFPT permittivity and Born charges with their ground state (25 atoms, 50 k-points, further k-points of its own for the field's response, spin-polarised): 2.9 min on 16 vCPUs (AMD EPYC).", "Together these used 77 vCPU-hours."]}}